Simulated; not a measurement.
{"formula": "ErScS3", "space_group": "Pnma", "property": "infrared spectrum", "method": {"name": "r²SCAN, from the harmonic vibrations at Γ and the Born charges", "program": "our DFT code", "known_error": "In our tests of r²SCAN on 200 measured infrared and Raman lines of 41 crystals, half of the frequencies were within 1.6% and nine in ten within 7%, soft ones worst, but no intensity was compared with a measurement; none of those tests used our PAW files with 4f in the core."}, "notes": ["By symmetry, the optical modes are 7Ag + 5B1g + 7B2g + 5B3g, seen in Raman spectra alone; 9B1u + 7B2u + 9B3u, seen in infrared spectra alone; and 8Au, seen in neither.", "Only a few kinds of bond are examined in naming a mode's motion, so it may also stretch others.", "The lines are at their harmonic, transverse frequencies. Stability away from Γ wasn't calculated. Intensities are areas, averaged over directions and for a mole of the formula as it's written. A relative one has the largest as 100, and is null where symmetry forbids the line. Brackets give the direction of the field that is absorbed. Only the main shares of the kinetic energy are given.", "The remaining notes are on the crystal's structure and ground state.", "Er is calculated as trivalent, with its 4f electrons held in the core, so their moment and levels are left out. Its PAW file is pslibrary's, regenerated with an added f projector that was set by agreement with VASP.", "The gap in r²SCAN is usually too narrow, but the 4f levels that are left out, above all Pr's and Tb's, can really lie inside a wide gap, and make the real one narrower still."], "structure": {"cell": {"a": 6.953, "b": 9.512, "c": 6.338}, "sites": [["Er", "4c", 0.101, 0.25, 0.458], ["Sc", "4a", 0, 0, 0], ["S", "4c", 0.4492, 0.25, 0.6483], ["S", "8d", 0.184, 0.5733, 0.676]], "relaxed_in": "r²SCAN", "starting_structure": "a calculated one from the Materials Project"}, "values": {"infrared_active_lines": 25, "strongest_line_cm-1": 240, "its_intensity_km_per_mol": 650, "total_intensity_km_per_mol": 3566, "highest_polar_longitudinal_frequency_cm-1": 406, "lines": [{"frequency_cm-1": 25, "symmetry": "Au", "relative_intensity": null, "raman_active": false, "kinetic_energy": "Er 61%, S 31%"}, {"frequency_cm-1": 61, "symmetry": "B1g", "relative_intensity": null, "raman_active": true, "kinetic_energy": "Er 74%, S 26%"}, {"frequency_cm-1": 67, "symmetry": "B2g", "relative_intensity": null, "raman_active": true, "kinetic_energy": "Er 91%"}, {"frequency_cm-1": 75, "symmetry": "B3g", "relative_intensity": null, "raman_active": true, "kinetic_energy": "Er 94%"}, {"frequency_cm-1": 76, "symmetry": "Ag", "relative_intensity": null, "raman_active": true, "kinetic_energy": "Er 93%"}, {"frequency_cm-1": 82, "symmetry": "B3u (∥ a)", "relative_intensity": 0, "raman_active": false, "kinetic_energy": "Er 85%"}, {"frequency_cm-1": 88, "symmetry": "B1u (∥ c)", "relative_intensity": 0, "raman_active": false, "kinetic_energy": "Er 78%"}, {"frequency_cm-1": 98, "symmetry": "Ag", "relative_intensity": null, "raman_active": true, "kinetic_energy": "Er 92%"}, {"frequency_cm-1": 104, "symmetry": "B2u (∥ b)", "relative_intensity": 14, "raman_active": false, "kinetic_energy": "S 44%, Er 34%, Sc 21%"}, {"frequency_cm-1": 110, "symmetry": "B2u (∥ b)", "relative_intensity": 5, "raman_active": false, "kinetic_energy": "Sc 64%, S 34%"}, {"frequency_cm-1": 110, "symmetry": "Au", "relative_intensity": null, "raman_active": false, "kinetic_energy": "Sc 50%, Er 27%, S 23%"}, {"frequency_cm-1": 112, "symmetry": "B1u (∥ c)", "relative_intensity": 13, "raman_active": false, "kinetic_energy": "Er 44%, S 31%, Sc 24%"}, {"frequency_cm-1": 120, "symmetry": "B2g", "relative_intensity": null, "raman_active": true, "kinetic_energy": "Er 96%"}, {"frequency_cm-1": 128, "symmetry": "B3u (∥ a)", "relative_intensity": 4, "raman_active": false, "kinetic_energy": "Sc 44%, Er 32%, S 24%"}, {"frequency_cm-1": 141, "symmetry": "Au", "relative_intensity": null, "raman_active": false, "kinetic_energy": "S 49%, Sc 45%"}, {"frequency_cm-1": 146, "symmetry": "Au", "relative_intensity": null, "raman_active": false, "kinetic_energy": "S 57%, Sc 40%"}, {"frequency_cm-1": 154, "symmetry": "B3u (∥ a)", "relative_intensity": 20, "raman_active": false, "kinetic_energy": "S 73%, Sc 15%"}, {"frequency_cm-1": 167, "symmetry": "Ag", "relative_intensity": null, "raman_active": true, "kinetic_energy": "S 91%"}, {"frequency_cm-1": 169, "symmetry": "B1g", "relative_intensity": null, "raman_active": true, "kinetic_energy": "S 81%, Er 19%"}, {"frequency_cm-1": 174, "symmetry": "B3g", "relative_intensity": null, "raman_active": true, "kinetic_energy": "S 96%"}, {"frequency_cm-1": 177, "symmetry": "B1u (∥ c)", "relative_intensity": 50, "raman_active": false, "kinetic_energy": "S 66%, Sc 34%"}, {"frequency_cm-1": 178, "symmetry": "B2u (∥ b)", "relative_intensity": 44, "raman_active": false, "kinetic_energy": "Sc 54%, S 45%"}, {"frequency_cm-1": 184, "symmetry": "B3u (∥ a)", "relative_intensity": 8, "raman_active": false, "kinetic_energy": "S 92%"}, {"frequency_cm-1": 185, "symmetry": "Ag", "relative_intensity": null, "raman_active": true, "kinetic_energy": "S 99%"}, {"frequency_cm-1": 186, "symmetry": "B2g", "relative_intensity": null, "raman_active": true, "kinetic_energy": "S 98%"}, {"frequency_cm-1": 187, "symmetry": "B1u (∥ c)", "relative_intensity": 2, "raman_active": false, "kinetic_energy": "S 83%"}, {"frequency_cm-1": 205, "symmetry": "B2u (∥ b)", "relative_intensity": 13, "raman_active": false, "kinetic_energy": "S 73%, Sc 18%"}, {"frequency_cm-1": 207, "symmetry": "B2g", "relative_intensity": null, "raman_active": true, "kinetic_energy": "S 95%"}, {"frequency_cm-1": 208, "symmetry": "Au", "relative_intensity": null, "raman_active": false, "kinetic_energy": "S 61%, Sc 39%"}, {"frequency_cm-1": 215, "symmetry": "B1u (∥ c)", "relative_intensity": 6, "raman_active": false, "kinetic_energy": "Sc 46%, S 44%"}, {"frequency_cm-1": 218, "symmetry": "B3u (∥ a)", "relative_intensity": 5, "raman_active": false, "kinetic_energy": "S 56%, Sc 35%"}, {"frequency_cm-1": 226, "symmetry": "B1g", "relative_intensity": null, "raman_active": true, "kinetic_energy": "S 96%"}, {"frequency_cm-1": 240, "symmetry": "B3u (∥ a)", "relative_intensity": 100, "raman_active": false, "kinetic_energy": "Sc 51%, S 45%", "motion": "stretches Sc–S"}, {"frequency_cm-1": 256, "symmetry": "B3g", "relative_intensity": null, "raman_active": true, "kinetic_energy": "S 98%"}, {"frequency_cm-1": 260, "symmetry": "Ag", "relative_intensity": null, "raman_active": true, "kinetic_energy": "S 99%"}, {"frequency_cm-1": 261, "symmetry": "B1u (∥ c)", "relative_intensity": 34, "raman_active": false, "kinetic_energy": "Sc 66%, S 29%", "motion": "stretches Sc–S"}, {"frequency_cm-1": 269, "symmetry": "B3g", "relative_intensity": null, "raman_active": true, "kinetic_energy": "S 100%", "motion": "stretches Sc–S"}, {"frequency_cm-1": 273, "symmetry": "Ag", "relative_intensity": null, "raman_active": true, "kinetic_energy": "S 96%"}, {"frequency_cm-1": 274, "symmetry": "B2u (∥ b)", "relative_intensity": 45, "raman_active": false, "kinetic_energy": "Sc 67%, S 33%", "motion": "stretches Sc–S"}, {"frequency_cm-1": 275, "symmetry": "Au", "relative_intensity": null, "raman_active": false, "kinetic_energy": "S 69%, Sc 30%", "motion": "stretches Sc–S"}, {"frequency_cm-1": 275, "symmetry": "B2g", "relative_intensity": null, "raman_active": true, "kinetic_energy": "S 97%"}, {"frequency_cm-1": 288, "symmetry": "B2u (∥ b)", "relative_intensity": 37, "raman_active": false, "kinetic_energy": "S 81%, Sc 19%", "motion": "stretches Sc–S"}, {"frequency_cm-1": 288, "symmetry": "B1g", "relative_intensity": null, "raman_active": true, "kinetic_energy": "S 100%", "motion": "stretches Sc–S"}, {"frequency_cm-1": 290, "symmetry": "Au", "relative_intensity": null, "raman_active": false, "kinetic_energy": "Sc 62%, S 37%", "motion": "stretches Sc–S"}, {"frequency_cm-1": 293, "symmetry": "B3u (∥ a)", "relative_intensity": 20, "raman_active": false, "kinetic_energy": "S 48%, Sc 47%", "motion": "stretches Sc–S"}, {"frequency_cm-1": 303, "symmetry": "B1u (∥ c)", "relative_intensity": 12, "raman_active": false, "kinetic_energy": "S 92%"}, {"frequency_cm-1": 304, "symmetry": "Ag", "relative_intensity": null, "raman_active": true, "kinetic_energy": "S 100%", "motion": "stretches Sc–S"}, {"frequency_cm-1": 307, "symmetry": "B2g", "relative_intensity": null, "raman_active": true, "kinetic_energy": "S 99%"}, {"frequency_cm-1": 307, "symmetry": "B1u (∥ c)", "relative_intensity": 4, "raman_active": false, "kinetic_energy": "Sc 55%, S 44%", "motion": "stretches Sc–S"}, {"frequency_cm-1": 317, "symmetry": "B3u (∥ a)", "relative_intensity": 55, "raman_active": false, "kinetic_energy": "S 81%, Sc 19%", "motion": "stretches Sc–S"}, {"frequency_cm-1": 318, "symmetry": "B2u (∥ b)", "relative_intensity": 3, "raman_active": false, "kinetic_energy": "S 58%, Sc 42%", "motion": "stretches Sc–S"}, {"frequency_cm-1": 322, "symmetry": "B1g", "relative_intensity": null, "raman_active": true, "kinetic_energy": "S 97%", "motion": "stretches Sc–S"}, {"frequency_cm-1": 328, "symmetry": "Au", "relative_intensity": null, "raman_active": false, "kinetic_energy": "S 73%, Sc 27%", "motion": "stretches Sc–S"}, {"frequency_cm-1": 333, "symmetry": "B3u (∥ a)", "relative_intensity": 5, "raman_active": false, "kinetic_energy": "Sc 58%, S 41%", "motion": "stretches Sc–S"}, {"frequency_cm-1": 336, "symmetry": "B1u (∥ c)", "relative_intensity": 51, "raman_active": false, "kinetic_energy": "S 69%, Sc 30%", "motion": "stretches Sc–S"}, {"frequency_cm-1": 359, "symmetry": "B2g", "relative_intensity": null, "raman_active": true, "kinetic_energy": "S 100%", "motion": "stretches Sc–S"}, {"frequency_cm-1": 362, "symmetry": "B3g", "relative_intensity": null, "raman_active": true, "kinetic_energy": "S 100%", "motion": "stretches Sc–S"}]}, "ground_state": {"method": "r²SCAN", "program": "our DFT code", "energy_above_hull_meV_per_atom": 16, "magnetic_order_without_4f_moments": "none"}, "notes_on_the_results": {"notes": ["The Born charges, as means over directions and each element's atoms, are 3.95 for Er, 4.17 for Sc and −2.71 for S. A line's dipole needn't follow from the mean Born charges, since their principal values run from −3.69 to −1.71 for S.", "The remaining notes are on the crystal's structure and ground state.", "The crystal's relaxation began in space group Pna2_1 with 20 atoms in the primitive cell, and ended within 0.03 Å of the higher symmetry of space group Pnma."]}, "run_times": {"this_property": ["Our DFT code, r²SCAN DFPT Γ-point phonons, permittivity and Born charges with their ground state (20 atoms, 36 k-points, 384-point k-mesh for the field's response in a reduced basis): 12 min on 16 vCPUs (Intel Xeon)."]}}